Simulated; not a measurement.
{"formula": "Sr3Ir2O7", "space_group": "P2/c", "property": "electric field gradients and quadrupole couplings", "method": {"name": "r²SCAN", "program": "dft", "known_error": "These runs use the DFT code's usual PAW data, as the ground state did."}, "notes": ["The gradients are for atoms at rest. Vzz is the tensor's principal value of largest size. A coupling is the size of eQVzz/h, for the isotope's tabulated quadrupole moment Q (Stone, IAEA, INDC(NDS)-0833, 2021). A site's number counts its element's sites in the structure's order.", "Spin–orbit coupling is left out, which can move the gradients at and beside Ir. In our tests it moved some heavy elements' by next to nothing, and Bi's in Bi₂Se₃ by over half.", "The gradients are those of the magnetic state, whose order, uneven filling of the orbitals or slight distortion can give a site a gradient or an asymmetry that the structure's symmetry forbids. Where it makes a site's atoms differ, the largest is given. An NQR line leaves out the hyperfine field of that order, which would split it.", "The gradient at Ir depends on how its open d shell is filled, which spin–orbit coupling, left out here, can change. In our tests on four salts of Fe with nearly degenerate d orbitals, the splittings were mostly 1.6 to 3 times too large.", "The remaining notes are on the crystal's structure and ground state.", "With spin–orbit coupling a gap in r²SCAN is usually too narrow, so it needn't be nearer the real one than the gap without.", "The magnetic orders were compared without spin–orbit coupling, which is strong on Ir, and can change which is lowest.", "r²SCAN can choose the wrong magnetic order, or give one to a crystal that really has none."], "caution": "Some of these results are doubtful; see the notes after them.", "structure": {"cell": {"a": 10.825, "b": 5.516, "c": 5.496, "beta": 104.43}, "sites": [["Sr", "2e", 0, 0.2436, 0.25], ["Sr", "4g", 0.3744, 0.251, 0.4415], ["Ir", "4g", 0.1947, 0.2517, 0.8459], ["O", "2e", 0, 0.7717, 0.25], ["O", "4g", 0.1886, 0.4418, 0.5357], ["O", "4g", 0.1975, 0.0587, 0.1551], ["O", "4g", 0.388, 0.2555, 0.9416]], "relaxed_in": "r²SCAN", "starting_structure": "a calculated one from the Materials Project"}, "values": {"sites": {"Sr1": {"Vzz_1e21_V_per_m2": -7.02, "asymmetry": 0.1, "isotope": "87Sr", "quadrupole_coupling_size_MHz": 51.8, "highest_NQR_line_MHz": 8.62}, "Sr2": {"Vzz_1e21_V_per_m2": -7.84, "asymmetry": 0.88, "isotope": "87Sr", "quadrupole_coupling_size_MHz": 57.8, "highest_NQR_line_MHz": 9.01}, "Ir": {"Vzz_1e21_V_per_m2": 22.2, "asymmetry": 0.27, "Vzz_axis": "towards a neighbouring O", "isotope": "191Ir", "quadrupole_coupling_size_MHz": 438, "highest_NQR_line_MHz": 222}, "O1": {"Vzz_1e21_V_per_m2": 13.3, "asymmetry": 0.05, "isotope": "17O", "quadrupole_coupling_size_MHz": 8.24, "highest_NQR_line_MHz": 2.47}, "O2": {"Vzz_1e21_V_per_m2": 11.9, "asymmetry": 0.39, "isotope": "17O", "quadrupole_coupling_size_MHz": 7.38, "highest_NQR_line_MHz": 2.15}, "O3": {"Vzz_1e21_V_per_m2": 12.7, "asymmetry": 0.2, "isotope": "17O", "quadrupole_coupling_size_MHz": 7.85, "highest_NQR_line_MHz": 2.34}, "O4": {"Vzz_1e21_V_per_m2": 9.34, "asymmetry": 0.04, "isotope": "17O", "quadrupole_coupling_size_MHz": 5.78, "highest_NQR_line_MHz": 1.73}}}, "ground_state": {"method": "r²SCAN", "program": "dft", "energy_above_hull_meV_per_atom": 30, "magnetic_order": "antiferromagnetic"}, "notes_on_the_results": {"notes": ["By Löwdin's projections in the DFT code, Ir's d orbitals hold 7.04 electrons, and dxy + dx²−y² − (dxz + dyz)/2 − dz² is +0.22, with z along the axis of Vzz. These counts move charge from anions to cations, so they compare only between sites with like neighbours, and to about 0.03 electron. A positive imbalance makes Vzz more positive, but uneven p orbitals, which aren't counted, often outweigh it.", "The gradient at Ir is less sure than the known error says.", "Where the asymmetry is near 1, Vzz's sign and axis say little.", "The remaining notes are on the crystal's structure and ground state.", "The crystal's relaxation began in space group Ccce with 24 atoms in the primitive cell, and didn't keep that symmetry.", "Without a U, the gap in r²SCAN of a compound with moments on an open d shell can be several times too narrow."]}, "run_times": {"this_property": ["r²SCAN single point with electric field gradients (48 atoms, 160 k-points, spin-polarised): 4.0 min on 16 vCPUs (Intel Xeon).", "r²SCAN single point (48 atoms, 160 k-points, spin-polarised): 5.6 min on 16 vCPUs (AMD EPYC).", "Together these used 2.6 vCPU-hours."]}}